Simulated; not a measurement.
{"formula": "Ca2MnAs2", "space_group": "Ibam", "property": "altermagnetism and spin splitting", "method": {"name": "r²SCAN", "program": "dft", "known_error": "Its classing of a given order agreed with a second analysis for all 137 antiferromagnets in our tests, so it is as sure as the calculated order and structure."}, "notes": ["The remaining notes are on the crystal's structure and ground state.", "r²SCAN can choose the wrong magnetic order, or give one to a crystal that really has none."], "caution": "The crystal's structure or ground state is in some doubt; see the notes after the results.", "values": {"is_altermagnet": false, "largest_spin_moment_within_a_sphere_μB": 3.88}, "structure": {"cell": {"a": 6.591, "b": 12.15, "c": 6}, "sites": [["Ca", "8j", 0.1796, 0.3583, 0], ["Mn", "4a", 0, 0, 0.25], ["As", "8j", 0.2259, 0.1148, 0]], "relaxed_in": "r²SCAN", "starting_structure": "a calculated one from the Alexandria database"}, "ground_state": {"method": "r²SCAN", "program": "dft", "energy_above_hull_meV_per_atom": 0, "magnetic_order": "antiferromagnetic"}, "notes_on_the_results": {"notes": ["In the calculated order, spins are opposed in all of the Mn–Mn pairs at 3.00 Å. The real crystal's pattern can be another.", "It isn't an altermagnet, since a translation takes one spin's atoms to the other's, which makes the two spins' bands the same at every k-point. None of the orders that were searched is one.", "The remaining notes are on the crystal's structure and ground state.", "Without a U, the gap in r²SCAN of a compound with moments on an open d shell can be several times too narrow."]}}